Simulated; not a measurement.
{"material": "amorphous SiO₂/largely crystalline HfO₂ with an oxide layer of 50% Ge and 50% Sr", "family": "dipole layers between amorphous silica and largely crystalline hafnia", "design": {"dopant": "Ge", "codopant": "Sr", "share": 50}, "added_cations_1e14_per_cm2": {"Ge": 3.63, "Sr": 3.63}, "method": "Learned potentials made this structure. NEP89 quenched the two films, and PET-MAD relaxed them, and then, with every mass set to 25 u, melted the middle of the stack at 5000 K, held it at 3200 K for 4.5 ps, cooled it to 1400 K in 9 ps and then to 100 K, and relaxed it. r²SCAN at 500 eV (PAW, Γ point, dipole correction) then relaxed it for up to 12 steps, towards 0.12 eV/Å. Atoms tagged 0 stayed where the potentials put them, and those tagged 2 moved as one body. The undoped stacks' and crystalline oxides' values were calculated beforehand in the DFT code, with the same PAW files. A threshold shift is the vacuum step of a blank, which is the same stack with a layer of HfO₂, less this stack's.", "check_against_measurements": "This method missed its check: for six elements, differences between mean shifts were 0.32 V off, where 0.25 was allowed and predicting no change gives 0.44. That supports a large change's direction, and not its size. The other quantities are unchecked. No measured shift was compared for Ge. Measured with Sr alone, in other stacks: the most negative of five caps of unknown dose (Kirsch et al., Applied Physics Letters, 2008), whose shifts were 0.25 to 0.6 V in size (Sivasubramani et al., VLSI Symposium 2007).", "limits": "There is no silicon channel, gate metal or fixed charge, and the layer was put at the interface by hand. The potentials have no explicit long-range electrostatics. PET-MAD's energies favour large dipoles more than r²SCAN's do, so it probably exaggerates differences between layers. The slab's free faces can set its gap. The melt's height is fixed by an assumed volume for each oxide, which the added thickness mostly repeats.", "note": "This is one small glass. Its step scatters from glass to glass by 0.6 to 1.2 V, depending on the layer, so only the mean of many is a prediction. A state's shares are as the DFT code divides it among the atoms, and another division would give other shares.", "zero_of_the_shifts": "The blank only adds HfO₂ to HfO₂, which should shift nothing, yet its vacuum step lies 0.26 ± 0.05 V from that of the stack with no layer, for an unknown cause. So the zero of these shifts is unsure by about that much, and those from the blank were mostly more negative than the measured ones.", "threshold_shift_of_all_cells_V": {"mean": -0.64, "standard_error": 0.074, "cells": 128, "mean_from_the_stack_with_no_layer": -0.375}, "r2SCAN": {"vacuum_step_hafnia_less_silica_eV": -1.022, "slab_gap_eV": 4.019, "highest_filled_state_shares": {"Si": 0.0, "O": 0.96, "Hf": 0.03, "Ge": 0.0, "Sr": 0.01}, "lowest_empty_state_shares": {"Si": 0.01, "O": 0.53, "Hf": 0.29, "Ge": 0.14, "Sr": 0.03}, "threshold_shift_V": -0.773, "largest_force_left_eV_per_angstrom": 0.063, "dopants": {"Ge": {"effective_coordination_number": 4.13, "oxygen_bond_angstrom": 1.779, "share_of_its_oxygens_on_Si": 0.29, "share_of_its_oxygens_on_Hf": 0.65}, "Sr": {"effective_coordination_number": 5.31, "oxygen_bond_angstrom": 2.544, "share_of_its_oxygens_on_Si": 0.44, "share_of_its_oxygens_on_Hf": 0.72}}, "Si_O_Si_bridges": 43, "oxygens_on_one_Si": 10, "O_O_bonds": 0}, "structure_from_the_learned_potentials": {"cell_angstrom": [10.5, 10.5, 29.0], "elements": "Si O O Si O O Si O O O O O O O O O O O Si Si O Si O O O O Si Si O O Si O O Si Si O Si O Si Si O O O O Si Si O O O O O O O Si Si O O O Si Si Si O O Si O O O Si O O O Si O O O O Hf O O O O Hf O O O O Hf O O O O O O Hf O Hf O O Hf O O O O Hf Hf Hf Hf Hf O Hf Hf Hf Hf O Hf Hf Hf O Hf O O O O Hf O Hf O O O O O O O O O O Hf O O Hf O Hf O O O O O O O Ge Ge O O Sr O O O O Sr O Ge Sr Sr Ge", "tags": "00100110100011011001000010011011101100100111100001101101110010010111010111121121111211222212122221221222112121112122112211122111221212221122211211111111111111111111", "positions_angstrom": [[9.808, 4.388, 6.02], [6.827, 3.411, 7.814], [1.042, 7.655, 13.134], [0.954, 9.727, 6.468], [6.502, 7.398, 5.472], [7.58, 5.26, 13.143], [2.989, 4.499, 9.211], [2.878, 5.903, 8.376], [8.48, 7.604, 9.794], [0.759, 0.532, 5.482], [5.803, 4.938, 6.024], [9.678, 7.114, 7.476], [6.708, 7.599, 14.428], [6.276, 2.73, 13.004], [9.866, 4.404, 7.635], [3.129, 8.449, 9.076], [9.203, 3.94, 14.912], [4.779, 7.23, 7.309], [6.358, 0.833, 6.456], [5.679, 9.402, 12.092], [8.28, 4.0, 5.626], [10.03, 7.358, 5.912], [0.396, 3.266, 5.528], [7.738, 0.859, 7.354], [6.122, 4.655, 10.2], [0.888, 8.255, 5.786], [6.811, 3.658, 6.218], [1.109, 8.954, 12.096], [0.263, 2.425, 13.699], [4.859, 0.7, 7.172], [10.464, 4.394, 9.134], [4.871, 9.605, 10.708], [5.142, 5.958, 12.41], [3.263, 0.778, 7.606], [5.867, 3.413, 9.166], [4.889, 6.846, 9.907], [3.914, 7.117, 8.652], [10.159, 9.804, 7.49], [6.792, 1.855, 11.738], [6.037, 6.415, 6.667], [4.265, 3.652, 8.633], [0.351, 5.103, 13.128], [6.169, 2.164, 10.212], [0.581, 1.618, 11.107], [9.789, 7.163, 10.616], [0.844, 1.93, 6.333], [7.196, 6.24, 7.826], [6.655, 10.052, 5.475], [10.175, 5.834, 5.346], [3.482, 4.811, 10.773], [10.423, 5.841, 9.912], [2.39, 1.992, 6.896], [2.47, 9.496, 11.406], [0.187, 3.921, 14.295], [7.415, 8.677, 5.869], [0.284, 8.43, 10.778], [9.536, 3.357, 9.932], [3.22, 0.588, 9.244], [9.21, 0.554, 8.002], [8.287, 7.394, 8.244], [9.572, 1.885, 10.603], [6.299, 2.237, 5.611], [8.869, 8.301, 5.225], [3.394, 9.687, 10.087], [10.222, 1.77, 7.532], [9.25, 6.918, 12.123], [6.421, 0.341, 12.254], [4.956, 5.562, 10.862], [7.6, 8.695, 7.511], [9.118, 0.674, 9.599], [2.43, 9.941, 7.136], [10.254, 6.603, 13.358], [3.676, 6.584, 14.964], [6.261, 2.591, 19.059], [6.386, 5.378, 20.15], [6.277, 9.002, 23.764], [5.721, 3.955, 17.161], [4.533, 0.324, 18.026], [2.779, 9.004, 23.766], [8.352, 5.939, 17.735], [6.645, 7.851, 19.503], [0.817, 1.353, 19.561], [7.373, 2.974, 16.509], [4.524, 6.599, 21.762], [0.675, 10.229, 18.162], [1.366, 5.036, 18.113], [4.522, 2.601, 23.338], [9.776, 6.563, 23.723], [1.026, 9.323, 21.953], [2.776, 3.75, 23.775], [1.215, 2.321, 17.784], [6.273, 1.308, 23.709], [7.996, 10.354, 18.348], [2.776, 10.438, 22.232], [1.018, 1.353, 21.753], [6.278, 10.439, 22.236], [4.522, 1.348, 21.752], [9.734, 7.883, 19.534], [9.777, 10.443, 22.239], [9.777, 9.006, 23.77], [9.202, 8.482, 16.983], [4.527, 9.321, 21.947], [8.026, 1.352, 21.756], [4.528, 7.855, 23.342], [1.015, 6.451, 19.628], [7.891, 1.449, 19.655], [1.023, 2.601, 23.343], [4.752, 8.116, 15.215], [6.271, 3.75, 23.766], [7.954, 7.131, 16.126], [8.119, 6.458, 19.636], [7.188, 3.87, 14.608], [8.029, 7.855, 23.343], [4.845, 5.628, 17.888], [6.274, 5.19, 22.242], [2.774, 5.19, 22.248], [4.752, 6.534, 19.584], [6.246, 8.394, 16.703], [1.026, 7.857, 23.348], [9.774, 1.31, 23.713], [2.867, 1.848, 13.058], [2.869, 5.749, 20.14], [2.696, 0.19, 19.93], [9.776, 5.193, 22.249], [8.029, 6.601, 21.761], [2.739, 9.491, 18.135], [9.715, 0.053, 20.139], [6.118, 0.228, 20.138], [8.027, 4.075, 21.956], [8.03, 9.324, 21.95], [1.336, 4.337, 15.336], [2.776, 6.562, 23.719], [1.721, 7.77, 18.315], [2.772, 1.308, 23.704], [1.025, 4.076, 21.961], [6.279, 6.559, 23.713], [6.044, 9.418, 18.455], [3.951, 3.051, 17.867], [4.521, 4.072, 21.95], [8.024, 2.604, 23.343], [9.773, 3.752, 23.775], [4.448, 1.661, 19.541], [2.564, 2.772, 19.926], [1.022, 6.604, 21.765], [3.317, 9.148, 16.215], [8.412, 1.932, 11.724], [0.678, 10.217, 13.02], [9.544, 2.467, 19.356], [5.083, 3.449, 15.302], [2.326, 3.569, 18.334], [1.248, 1.384, 12.722], [9.824, 5.361, 20.122], [9.615, 6.835, 14.816], [3.386, 4.498, 13.802], [6.724, 5.41, 15.815], [6.68, 8.137, 11.863], [4.248, 8.408, 18.952], [4.796, 9.265, 13.48], [9.638, 3.775, 17.32], [1.517, 3.866, 9.163], [6.742, 6.724, 12.919], [1.536, 6.8, 16.063], [4.682, 1.194, 14.366], [9.605, 9.351, 18.495]]}, "structure_after_r2SCAN": {"cell_angstrom": [10.5, 10.5, 29.0], "elements": "Si O O Si O O Si O O O O O O O O O O O Si Si O Si O O O O Si Si O O Si O O Si Si O Si O Si Si O O O O Si Si O O O O O O O Si Si O O O Si Si Si O O Si O O O Si O O O Si O O O O Hf O O O O Hf O O O O Hf O O O O O O Hf O Hf O O Hf O O O O Hf Hf Hf Hf Hf O Hf Hf Hf Hf O Hf Hf Hf O Hf O O O O Hf O Hf O O O O O O O O O O Hf O O Hf O Hf O O O O O O O Ge Ge O O Sr O O O O Sr O Ge Sr Sr Ge", "tags": "00100110100011011001000010011011101100100111100001101101110010010111010111121121111211222212122221221222112121112122112211122111221212221122211211111111111111111111", "positions_angstrom": [[9.808, 4.388, 6.02], [6.827, 3.411, 7.814], [1.118, 7.608, 13.07], [0.954, 9.727, 6.468], [6.502, 7.398, 5.472], [7.648, 5.19, 13.02], [2.992, 4.5, 9.211], [2.878, 5.903, 8.376], [8.51, 7.6, 9.786], [0.759, 0.532, 5.482], [5.803, 4.938, 6.024], [9.678, 7.114, 7.476], [6.818, 7.555, 14.328], [6.255, 2.692, 12.943], [9.866, 4.404, 7.635], [3.134, 8.454, 9.056], [9.259, 3.909, 14.82], [4.779, 7.23, 7.309], [6.358, 0.833, 6.456], [5.745, 9.354, 12.016], [8.28, 4.0, 5.626], [10.03, 7.358, 5.912], [0.396, 3.266, 5.528], [7.738, 0.859, 7.354], [6.13, 4.646, 10.182], [0.888, 8.255, 5.786], [6.811, 3.658, 6.218], [1.162, 8.924, 12.06], [0.33, 2.388, 13.635], [4.859, 0.7, 7.172], [10.474, 4.38, 9.13], [4.926, 9.583, 10.638], [5.202, 5.951, 12.385], [3.263, 0.778, 7.606], [5.868, 3.404, 9.158], [4.889, 6.84, 9.9], [3.914, 7.117, 8.652], [10.159, 9.804, 7.49], [6.814, 1.822, 11.697], [6.037, 6.415, 6.667], [4.265, 3.652, 8.633], [0.397, 5.06, 13.024], [6.185, 2.143, 10.179], [0.608, 1.569, 11.063], [9.828, 7.161, 10.59], [0.844, 1.93, 6.333], [7.196, 6.24, 7.826], [6.655, 10.052, 5.475], [10.175, 5.834, 5.346], [3.493, 4.812, 10.771], [10.444, 5.831, 9.893], [2.39, 1.992, 6.896], [2.529, 9.479, 11.395], [0.241, 3.891, 14.203], [7.415, 8.677, 5.869], [0.34, 8.414, 10.734], [9.56, 3.338, 9.932], [3.232, 0.591, 9.241], [9.21, 0.554, 8.002], [8.287, 7.394, 8.244], [9.593, 1.864, 10.597], [6.299, 2.237, 5.611], [8.869, 8.301, 5.225], [3.433, 9.684, 10.067], [10.222, 1.77, 7.532], [9.296, 6.931, 12.103], [6.473, 0.299, 12.196], [4.971, 5.556, 10.849], [7.6, 8.695, 7.511], [9.112, 0.662, 9.595], [2.43, 9.941, 7.136], [10.329, 6.561, 13.299], [3.752, 6.499, 14.872], [6.314, 2.512, 18.953], [6.43, 5.299, 20.026], [6.323, 8.922, 23.648], [5.79, 3.897, 17.09], [4.587, 0.265, 17.9], [2.825, 8.925, 23.65], [8.395, 5.869, 17.623], [6.689, 7.778, 19.394], [0.872, 1.277, 19.45], [7.447, 2.937, 16.423], [4.57, 6.519, 21.645], [0.736, 10.154, 18.056], [1.407, 4.958, 18.015], [4.568, 2.522, 23.222], [9.821, 6.483, 23.607], [1.072, 9.244, 21.836], [2.822, 3.67, 23.659], [1.292, 2.241, 17.672], [6.319, 1.229, 23.592], [8.045, 10.272, 18.239], [2.822, 10.359, 22.116], [1.064, 1.274, 21.637], [6.324, 10.36, 22.12], [4.568, 1.269, 21.636], [9.775, 7.811, 19.424], [9.823, 10.363, 22.122], [9.823, 8.927, 23.654], [9.275, 8.425, 16.876], [4.573, 9.242, 21.831], [8.072, 1.273, 21.64], [4.573, 7.776, 23.226], [1.056, 6.376, 19.522], [7.945, 1.372, 19.542], [1.069, 2.521, 23.227], [4.834, 8.02, 15.119], [6.316, 3.67, 23.649], [8.026, 7.088, 16.042], [8.16, 6.388, 19.53], [7.24, 3.825, 14.526], [8.074, 7.776, 23.227], [4.896, 5.599, 17.763], [6.32, 5.11, 22.126], [2.82, 5.111, 22.132], [4.799, 6.469, 19.471], [6.314, 8.311, 16.609], [1.072, 7.778, 23.232], [9.82, 1.231, 23.597], [2.93, 1.77, 12.986], [2.916, 5.666, 20.022], [2.759, 0.115, 19.814], [9.822, 5.113, 22.133], [8.075, 6.522, 21.644], [2.8, 9.419, 18.027], [9.765, -0.026, 20.022], [6.168, 0.157, 20.021], [8.072, 3.996, 21.839], [8.076, 9.244, 21.834], [1.4, 4.305, 15.232], [2.822, 6.482, 23.603], [1.781, 7.701, 18.227], [2.818, 1.228, 23.587], [1.071, 3.997, 21.844], [6.325, 6.48, 23.597], [6.09, 9.347, 18.352], [4.016, 3.013, 17.799], [4.567, 3.993, 21.834], [8.07, 2.524, 23.226], [9.819, 3.672, 23.659], [4.496, 1.583, 19.439], [2.601, 2.696, 19.835], [1.068, 6.524, 21.649], [3.402, 9.05, 16.11], [8.434, 1.92, 11.72], [0.706, 10.177, 12.981], [9.6, 2.386, 19.251], [5.146, 3.368, 15.252], [2.379, 3.501, 18.245], [1.302, 1.332, 12.669], [9.864, 5.286, 20.005], [9.71, 6.762, 14.763], [3.478, 4.401, 13.737], [6.76, 5.361, 15.694], [6.748, 8.099, 11.773], [4.301, 8.353, 18.865], [4.866, 9.192, 13.397], [9.708, 3.713, 17.225], [1.528, 3.854, 9.148], [6.846, 6.679, 12.824], [1.634, 6.728, 15.989], [4.73, 1.103, 14.342], [9.662, 9.285, 18.392]]}, "run_times": ["melt and quench of 2 cells with the learned potential PET-MAD, 64 runs (164 atoms): 3,518 to 6,139 s each on 4 vCPUs (AMD EPYC).", "r²SCAN relaxation, 128 runs (164 atoms): 112 to 991 s each on 16 vCPUs (AMD EPYC, Intel Xeon).", "HSE06 single point, 4 runs (164 atoms): 433 to 729 s each on 16 vCPUs (AMD EPYC, Intel Xeon)."]}